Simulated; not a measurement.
{"material": "amorphous Si₅₈Mg₂₁P₂₁ oxide", "family": "silicate glasses and oxynitrides", "design": {"base": "Si", "second": "P", "second_percent": 21, "third": "Mg", "third_percent": 21, "fourth": null, "fourth_percent": 0, "nitrogen": 0}, "nominal_atomic_percent": {"Mg": 7.25, "O": 65.46, "P": 7.25, "Si": 20.03}, "method": "One cell of this glass, which learned potentials quenched from the melt and DFT then relaxed. One cell's values scatter about the glass's. Springs kept the hot anions from pairing. So fast a quench leaves more disorder than a real glass has, and the composition may really crystallise or unmix. VASP then calculated the cells in r²SCAN+rVV10 at one k-point, without spin. A cell counts as relaxed if no force is over 0.15 eV/Å. A learned potential proposes how the ions follow a strain or a field, and directions in which it slides are pinned. That can leave one cell's modulus a fifth too high. The moduli are Voigt's averages, an upper bound. Neighbours are counted within 1.32 times the cation's usual distance to its three nearest anions, and their means are over the cations. The mean bond length averages each kind of bond's median. The formation energy is from the elements' crystals and molecules, whose runs had their own cutoff and k-meshes, with no correction. The electrons' responses are plain r²SCAN's. The spectrum is of independent electrons on a finer mesh, with the empty bands raised by HSE06's shift. Tauc's line is fitted where α is 30,000 to 200,000 per cm, and no gap is given where it ends well below the cells' lowest transitions. The index is at 633 nm, from ε∞ in a finite field, with that spectrum's dispersion.", "check_against_measurements": {"summary": "Against measurements on dense films and bulk glasses of oxides and oxynitrides, this method's mean error, and its root-mean-square error in a change, were: density 1% low and 5% (45 cases); Young's modulus 18% low and 21% (29 cases); index 1% high and 3% (34 cases); dielectric constant κ 3% low and 37% (76 cases); Tauc gap 13% low and 23% (31 cases, and 1 with no value). Over amorphous materials of all sorts, they were 1% high and 2% for 50 bond lengths, and 1% high and 13% for 53 coordination numbers. No formation energy or thermal conductivity was compared.", "properties": {"density": {"bar": "met", "least_change_taken_as_resolved": "12%"}, "Young's modulus": {"bar": "missed, with an error in a change of 21% (23% among films), against a bar of 11% and 64% for predicting no change", "least_change_taken_as_resolved": "26%"}, "refractive index": {"bar": "missed, with an error in a change of 4.1% among films, against a bar of 3.5% and 19% for predicting no change", "least_change_taken_as_resolved": "7%"}, "dielectric constant κ": {"bar": "missed, with an error in a change of 37% (45% among films), against a bar of 15% and 90% for predicting no change", "least_change_taken_as_resolved": "57%"}, "Tauc gap": {"bar": "missed, with an error in a change of 23%, against a bar of 9% and 39% for predicting no change", "least_change_taken_as_resolved": "26%"}, "mean bond length": {"bar": "missed, with an error in a change of 2.7% among films, against a bar of 2% and 22% for predicting no change", "least_change_taken_as_resolved": "4%"}, "mean coordination number": {"bar": "missed, with an error in a change of 13% (15% among films), against a bar of 10% and 69% for predicting no change", "least_change_taken_as_resolved": "17%"}}}, "atoms_in_the_cell": {"Mg": 8, "O": 63, "P": 6, "Si": 20}, "density_g_per_cm3": 2.613, "youngs_modulus_gpa": 83.691, "mean_coordination": 4.206, "mean_bond_length_angstrom": 1.719, "formation_energy_ev_per_atom": -2.84, "static_dielectric_constant": 5.266, "refractive_index": 1.544, "tauc_gap_ev": 6.919, "bulk_modulus_gpa": 52.108, "shear_modulus_gpa": 33.957, "electronic_dielectric_constant": 2.355, "hse06_gap_between_levels_at_gamma_ev": 5.829, "failures": [], "structure_from_the_learned_potential": {"cubic_cell_side_angstrom": 10.743, "positions_angstrom": {"Mg": [[7.711, 9.474, 3.2], [8.014, 2.871, 10.247], [6.235, 8.617, 0.922], [2.673, 8.847, 0.792], [5.049, 1.687, 9.142], [7.488, 2.078, 4.495], [5.097, 2.946, 6.255], [2.73, 2.629, 7.459]], "O": [[6.19, 5.587, 8.98], [6.379, 6.083, 4.141], [6.221, 8.283, 9.165], [10.714, 7.084, 4.934], [2.867, 1.92, 9.432], [9.356, 9.46, 9.887], [9.344, 6.973, 0.25], [9.942, 1.113, 3.175], [9.563, 1.156, 7.666], [6.977, 6.83, 1.049], [5.356, 1.341, 2.041], [1.606, 1.865, 0.905], [2.119, 3.327, 3.183], [7.312, 8.43, 5.053], [9.972, 4.592, 4.443], [2.966, 9.951, 5.4], [2.132, 7.102, 0.33], [6.157, 3.534, 4.775], [2.188, 10.451, 10.536], [10.237, 3.476, 1.998], [7.438, 2.036, 6.512], [0.468, 1.167, 9.511], [5.807, 9.51, 2.699], [5.475, 9.863, 6.244], [4.129, 4.896, 3.667], [3.861, 5.206, 10.124], [7.374, 0.146, 4.576], [9.516, 9.206, 3.624], [9.661, 3.15, 9.163], [7.343, 1.438, 8.899], [6.337, 6.942, 6.857], [10.572, 10.069, 1.396], [2.085, 8.01, 3.544], [3.842, 3.048, 1.217], [1.501, 5.38, 9.084], [9.074, 1.306, 0.63], [7.866, 9.746, 1.218], [1.107, 10.436, 3.775], [1.948, 5.536, 4.734], [1.916, 7.151, 7.114], [0.813, 2.626, 7.494], [3.219, 3.45, 5.699], [8.371, 7.177, 8.597], [10.607, 5.51, 7.025], [7.892, 2.55, 2.692], [5.995, 2.659, 0.052], [7.821, 10.339, 7.133], [0.089, 7.574, 8.828], [4.723, 0.76, 4.371], [3.968, 7.517, 5.722], [0.559, 5.954, 2.633], [3.941, 5.836, 7.58], [3.787, 8.271, 8.218], [8.407, 6.102, 5.775], [4.114, 1.29, 6.849], [5.907, 3.964, 2.198], [4.922, 10.589, 9.063], [4.737, 3.482, 8.175], [8.768, 5.689, 2.324], [1.783, 4.491, 0.749], [4.468, 8.735, 0.116], [3.359, 10.085, 2.666], [8.129, 4.733, 0.125]], "P": [[1.877, 1.129, 10.272], [7.975, 1.094, 7.571], [8.229, 6.018, 0.879], [10.521, 2.172, 8.458], [3.473, 7.249, 7.067], [5.333, 2.769, 1.407]], "Si": [[4.263, 0.088, 5.808], [2.831, 4.243, 4.378], [9.195, 10.312, 0.548], [2.315, 5.665, 10.495], [9.457, 7.85, 9.598], [9.283, 2.121, 2.117], [9.954, 5.801, 5.572], [2.407, 9.56, 3.936], [2.251, 3.229, 1.578], [10.44, 10.307, 3.038], [0.807, 6.371, 8.027], [7.047, 6.855, 5.412], [4.774, 9.065, 9.306], [4.695, 4.998, 8.771], [6.791, 6.983, 8.408], [5.706, 4.651, 3.729], [10.1, 4.874, 2.829], [1.19, 6.715, 3.931], [7.0, 9.892, 5.753], [4.864, 0.014, 2.927]]}}, "structure_relaxed_by_dft": {"cubic_cell_side_angstrom": 10.741, "positions_angstrom": {"Mg": [[7.712, 9.475, 3.191], [8.005, 2.902, 10.23], [6.224, 8.614, 0.928], [2.668, 8.848, 0.779], [5.054, 1.69, 9.152], [7.485, 2.085, 4.494], [5.111, 2.947, 6.262], [2.736, 2.629, 7.461]], "O": [[6.199, 5.568, 8.985], [6.371, 6.088, 4.138], [6.215, 8.266, 9.16], [10.712, 7.081, 4.93], [2.867, 1.91, 9.435], [9.346, 9.463, 9.87], [9.328, 6.989, 0.265], [9.921, 1.097, 3.165], [9.554, 1.175, 7.669], [6.967, 6.831, 1.065], [5.364, 1.348, 2.041], [1.612, 1.849, 0.909], [2.119, 3.308, 3.191], [7.322, 8.429, 5.061], [9.966, 4.584, 4.443], [2.971, 9.951, 5.39], [2.123, 7.098, 0.336], [6.154, 3.537, 4.769], [2.17, 10.441, 10.52], [10.23, 3.468, 1.996], [7.421, 2.034, 6.512], [0.461, 1.185, 9.517], [5.81, 9.51, 2.703], [5.48, 9.86, 6.236], [4.124, 4.887, 3.65], [3.864, 5.209, 10.139], [7.389, 0.148, 4.571], [9.517, 9.173, 3.599], [9.66, 3.164, 9.162], [7.341, 1.447, 8.903], [6.333, 6.929, 6.856], [10.564, 10.071, 1.38], [2.081, 8.012, 3.532], [3.85, 3.035, 1.226], [1.508, 5.365, 9.084], [9.065, 1.312, 0.619], [7.856, 9.749, 1.209], [1.104, 10.432, 3.762], [1.949, 5.534, 4.729], [1.921, 7.141, 7.121], [0.819, 2.629, 7.503], [3.231, 3.457, 5.707], [8.372, 7.164, 8.598], [10.606, 5.506, 7.024], [7.878, 2.546, 2.685], [5.998, 2.665, 0.052], [7.821, 10.348, 7.139], [0.089, 7.563, 8.835], [4.731, 0.766, 4.373], [3.965, 7.51, 5.726], [0.556, 5.946, 2.628], [3.949, 5.844, 7.597], [3.783, 8.275, 8.209], [8.402, 6.099, 5.771], [4.116, 1.292, 6.852], [5.911, 3.968, 2.19], [4.938, 10.589, 9.049], [4.728, 3.477, 8.186], [8.76, 5.689, 2.329], [1.784, 4.474, 0.753], [4.462, 8.743, 0.112], [3.362, 10.094, 2.659], [8.131, 4.748, 0.127]], "P": [[1.871, 1.123, 10.269], [7.969, 1.103, 7.575], [8.22, 6.025, 0.889], [10.519, 2.184, 8.459], [3.473, 7.244, 7.07], [5.34, 2.771, 1.405]], "Si": [[4.266, 0.091, 5.81], [2.832, 4.237, 4.379], [9.184, 10.319, 0.532], [2.312, 5.656, 10.503], [9.452, 7.849, 9.598], [9.272, 2.116, 2.109], [9.95, 5.797, 5.572], [2.408, 9.562, 3.926], [2.257, 3.213, 1.582], [10.434, 10.292, 3.026], [0.809, 6.361, 8.033], [7.043, 6.854, 5.41], [4.777, 9.065, 9.296], [4.696, 4.993, 8.784], [6.793, 6.966, 8.406], [5.703, 4.655, 3.719], [10.093, 4.866, 2.826], [1.19, 6.713, 3.924], [7.01, 9.893, 5.752], [4.869, 0.022, 2.926]]}}, "run_times": ["melt and quench on the learned potential PET-MAD-S 1.6 (with VASP's single points, to correct its pressure), 6 runs (97 to 102 atoms): 3,593 to 5,179 s each on 4 vCPUs (AMD EPYC, Intel Xeon).", "r²SCAN+rVV10 relaxation in VASP, 6 runs (97 to 102 atoms): 226 to 1,052 s each on 16 vCPUs (AMD EPYC, Intel Xeon).", "r²SCAN response to a field in VASP, 4 runs (97 to 102 atoms): 725 to 3,517 s each on 16 vCPUs (AMD EPYC, Intel Xeon).", "r²SCAN response to a field in VASP (again, by damped steps, as the Born charges had missed their sum rule) (102 atoms): 2,320 s on 16 vCPUs (AMD EPYC).", "r²SCAN+rVV10 force constants in VASP, 4 runs (97 to 102 atoms): 515 to 701 s each on 16 vCPUs (AMD EPYC).", "r²SCAN+rVV10 elastic constants in VASP, 6 runs (97 to 102 atoms): 815 to 1,233 s each on 16 vCPUs (AMD EPYC, Intel Xeon).", "HSE06 levels in VASP, 4 runs (97 to 102 atoms): 97 to 170 s each on 16 vCPUs (AMD EPYC, Intel Xeon).", "r²SCAN optical spectrum in VASP, 4 runs (97 to 102 atoms): 367 to 594 s each on 16 vCPUs (AMD EPYC)."]}